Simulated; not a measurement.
{"formula": "SrMg4AgIn2", "space_group": "R-3m", "property": "optical response and colour of a metal", "method": {"name": "r²SCAN", "program": "dft", "known_error": "In our tests on 21 metals, its reflectance near 633 nm missed the measured one by 4 percentage points in the median, but by 19 to 28 in copper, TiN and AuAl₂, and in an earlier test by 38 in VN."}, "notes": ["The spectrum is that of independent particles, without local fields or spin–orbit coupling. The free electrons' damping isn't calculated, but taken as 0.1 eV. The transitions between bands are smeared by 0.1 eV, and their lifetimes, which would smooth peaks and dips, are left out.", "A reflectance is a flat surface's at normal incidence, and the colour is that of its mirror reflection in daylight. They and ε are means over polarisations. The film is free-standing and has that mean ε, and the sunlight is AM1.5G. The sphere is far smaller than the wavelength, and a value for a range is a mean over photon energy.", "The lowest plasmon is taken as the first energy at which ε₁ rises through zero with an ε₂ under 2, or under 5 if that zero is sharp. The strongest peak of energy loss can lie far higher. Over 8 eV ε₁ often grazes zero, so the plasmon can be many eV wide, and another zero could have counted. Its energy hasn't been tested against measurement."], "structure": {"cell": {"a": 4.911, "c": 28.399}, "sites": [["Sr", "3a", 0, 0, 0], ["Mg", "6c", 0, 0, 0.1354], ["Mg", "6c", 0, 0, 0.4062], ["Ag", "3b", 0, 0, 0.5], ["In", "6c", 0, 0, 0.2536]], "relaxed_in": "r²SCAN", "starting_structure": "a calculated one from the Alexandria database"}, "values": {"unscreened_plasma_energy_of_free_electrons_eV": 4.01, "least_unscreened_plasma_energy_over_polarisations_eV": 3.77, "polarisation_of_plasmon_and_onset": "none, as they are those of the mean ε", "lowest_plasmon_eV": 10.41, "interband_onset_eV": null, "reflectance_percent": {"450 nm": 77, "550 nm": 74, "633 nm": 70, "650 nm": 70}, "permittivity_at_633_nm": {"ε1": -15, "ε2": 35}, "interband_ε2": {"0.5 eV": 37, "0.75 eV": 52, "1 eV": 42, "1.25 eV": 39, "1.5 eV": 46, "2 eV": 34, "3 eV": 8.3, "5 eV": 1.6}, "plasmonic_quality_−ε1/ε2_at_633_nm": 0.43, "colour_CIELAB": {"L*": 89, "a*": -1, "b*": -3, "C*": 3}, "sunlight_absorbed_by_an_opaque_piece_percent": 30, "daylight_through_a_10_nm_film_percent": 13, "width_of_hyperbolic_range_eV": 0.0, "absorption_of_a_small_sphere_in_water_um2_per_um3": {"400 to 700 nm": 9.1, "700 to 1350 nm": 3.2}, "mean_interband_ε2_from_800_to_2500_nm": 44}, "ground_state": {"method": "r²SCAN", "program": "dft", "energy_above_hull_meV_per_atom": 106, "magnetic_order": "none"}, "notes_on_the_results": {"notes": ["The free electrons' plasma energy is 4.01 eV (4.1 across c and 3.8 along c). The mean ε₁ first rises through zero at 0.55 eV, but with an ε₂ of 50 that is too damped to count as a plasmon. The lowest zero that is sharp, or has little loss, is the plasmon at 10.41 eV.", "Up to 8 eV, the mean ε₂ of the transitions between bands has local peaks of 52 at 0.8 eV and 46 at 1.6 eV. It is already over 1 at 0.3 eV, the lowest energy that is looked at, so no onset is given. A clear window, in which it stays under 1 just above the plasmon, is looked for only where the plasmon lies under 5 eV.", "At 633 nm, depending on the polarisation, it reflects 72% across c and 66% along c, a contrast of 7 points by the unrounded values.", "The absorption of a small sphere of it in water has no strong, clear peak between 0.5 and 5 eV, but rises to 332 μm² per μm³ by 5 eV. The sphere's plasmon needs ε₁ near −3.5 and a small ε₂.", "From 1.23 eV to 1.60 eV, ε₁ is negative for one polarisation and positive for another, and that is the widest of several such stretches. But to count as hyperbolic it has to be larger in size than ε₂ in both, and no such range is 0.05 eV wide. Within that stretch it comes nearest at 1.47 eV, where ε is 9.9 + 48i across c and −8.6 + 43i along c."]}, "run_times": {"this_property": ["r²SCAN single point with independent-particle optics (8 atoms, 392 k-points, 110 bands, k·p interpolation between the k-points): 36 s on 4 vCPUs (AMD EPYC)."]}}